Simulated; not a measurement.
{"formula": "IrIn2Sn", "space_group": "Cmcm", "property": "Mössbauer parameters", "of": {"nucleus": "193Ir"}, "method": {"name": "r²SCAN", "program": "dft", "known_error": "These runs use's own PAW data, which differ from the ground state's."}, "notes": ["Spin–orbit coupling is left out, which can move the gradients at and beside Ir, In and Sn. In our tests it moved some heavy elements' by next to nothing, and Bi's in Bi₂Se₃ by over half.", "Where the asymmetry is near 1, the signs and Vzz's axis say little.", "The remaining notes are on the crystal's structure and ground state.", "r²SCAN puts grey tin, the reference for Sn, about 0.1 eV per atom too far below white tin, the metal (against the real difference in Mehl et al., arXiv:2010.07168). So a metal's formation energy can be about 0.1 eV too high for each Sn atom, as our fit to measured intermetallics also finds, with a wide scatter. That changes its energy above the hull only where elemental Sn is a competing phase."], "structure": {"cell": {"a": 3.974, "b": 9.443, "c": 9.027}, "sites": [["Ir", "4c", 0, 0.2231, 0.25], ["In", "8f", 0, 0.3586, 0.5489], ["Sn", "4c", 0, 0.9295, 0.25]], "relaxed_in": "r²SCAN", "starting_structure": "a calculated one from the Alexandria database"}, "values": {"sites": {"Ir": {"isomer_shift_mm_per_s": -0.57, "quadrupole_splitting_mm_per_s": 1.24, "Vzz_1e21_V_per_m2": 7.3, "asymmetry": 0.81, "Vzz_axis": "along a"}}}, "ground_state": {"method": "r²SCAN", "program": "dft", "energy_above_hull_meV_per_atom": 124, "magnetic_order": "none"}, "notes_on_the_results": {"notes": ["The parameters are for atoms at rest. Velocities are for the γ ray of 73 keV. The splitting has the sign of eQVzz, for the ground level's tabulated quadrupole moment Q of +751 mb (Stone, IAEA, INDC(NDS)-0833, 2021).", "By Löwdin's projections in the DFT code, Ir's d orbitals hold 8.21 electrons, and dxy + dx²−y² − (dxz + dyz)/2 − dz² is −0.04, with z along the axis of Vzz. These counts move charge from anions to cations, so they compare only between sites with like neighbours, and to about 0.03 electron. A positive imbalance makes Vzz more positive, but uneven p orbitals, which aren't counted, often outweigh it.", "The isomer shift is against Ir metal, from the density at the nucleus by a straight line that is fitted to the measured shifts of 7 sites. So few sites make the known error itself unsure, and five of them are complex ions, which we calculated in salts of our own choice."]}, "run_times": {"this_property": ["r²SCAN single point with electric field gradients (8 atoms, 2,520 k-points): 88 s on 4 vCPUs (Intel Xeon).", "r²SCAN single point with electric field gradients on a coarser k-mesh as a check (8 atoms, 1,176 k-points): 36 s on 4 vCPUs (Intel Xeon).", "r²SCAN single point (8 atoms, 640 k-points): 34 s on 4 vCPUs (AMD EPYC).", "Together these used 11 vCPU-minutes."]}}